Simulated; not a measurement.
{"formula": "TlBiTe2", "space_group": "R-3m", "property": "relaxed structure and ground state", "method": {"name": "r²SCANh", "program": "dft", "in_general": "The crystal is relaxed with density functional theory in a plane-wave PAW code, using r²SCANh, a hybrid of r²SCAN with a tenth of exact exchange, with spin. DFT starts from a learned potential's guess (PET-MAD or PET-OMat) where that lies near the starting structure, and from the starting structure too where the guess goes far. A few collinear magnetic orders are tried wherever a moment survives, and the relaxation keeps the starting symmetry unless such an order lowers it. All this is at 0 K, for perfectly ordered crystals, without zero-point energy, spin–orbit coupling, a Hubbard U or long-range dispersion forces. Here r²SCAN relaxes each crystal first and searches its magnetic orders. r²SCANh then relaxes it again on a coarser k-mesh, and its energy is corrected to the usual mesh by the change that r²SCAN shows between the two. That leaves an error of about 2 meV per atom in an insulator, and up to 20 in a metal. Where both functionals give a crystal no moments and a gap of over 0.15 eV, and r²SCAN shows that the coarser mesh displaces its structure, that is corrected in the same way.", "caveats": ["Spin–orbit coupling, which is left out, may narrow or close this gap. In our tests on 266 insulators with bismuth, pooled over methods from PBE and r²SCAN to hybrids and G₀W₀, it took 0.45 eV off the gap in the median, and up to 1.7."]}, "values": {"volume_Å3_per_atom": 35.56, "density_g_per_cm3": 7.8, "formation_energy_eV_per_atom": -0.363, "band_gap_eV": 0.97, "least_direct_gap_eV": 0.97, "magnetic_order": "none"}, "structure": {"cell": {"a": 4.544, "c": 23.87}, "sites": [["Tl", "3a", 0, 0, 0], ["Bi", "3b", 0, 0, 0.5], ["Te", "6c", 0, 0, 0.2403]], "relaxed_in": "r²SCANh", "starting_structure": "a calculated one from the Materials Project", "before_relaxation": {"space_group": "R-3m", "cell": {"a": 4.553, "c": 23.891}, "sites": [["Tl", "3a", 0, 0, 0], ["Bi", "3b", 0, 0, 0.5], ["Te", "6c", 0, 0, 0.2407]]}}, "measured": ["Measured at an unlisted temperature: a = 4.527 Å and c = 23.118 Å (Hockings and White, Acta Crystallographica 14, 328, 1961; COD 2310403). The relaxed volume is 4.0% larger. Only the cell is compared, since that entry's coordinates are uncertain."], "notes_on_the_results": {"notes": ["Relaxed TlBiTe₂: space group R-3m, 4 atoms in the primitive cell, 35.56 Å³ per atom, 7.80 g/cm³", "Neighbours: Tl has 6 Te at 3.44 Å [TlTe₆ octahedron, angles 83 to 97°]. Bi has 6 Te at 3.16 Å [BiTe₆ octahedron]. Te has 3 Bi at 3.16 Å and 3 Tl at 3.44 Å.", "Formation energy: −0.363 eV per atom, from hcp Tl (space group P6_3/mmc), rhombohedral Bi (space group R-3m) and trigonal Te (space group P3_121).", "Magnetism: no moments.", "r²SCAN had relaxed the crystal to 35.68 Å³ per atom.", "Band gap (r²SCANh): 0.97 eV, direct, at Γ. Spin–orbit coupling, which is left out, may narrow or close this gap. In our tests on 266 insulators with bismuth, pooled over methods from PBE and r²SCAN to hybrids and G₀W₀, it took 0.45 eV off the gap in the median, and up to 1.7. On this structure r²SCAN's gap is 0.67 eV, and direct."]}, "run_times": {"this_calculation": ["r²SCAN single point, 3 runs (4 atoms): from 6 s (64 k-points) to 9 s (256 k-points) on 4 vCPUs (AMD EPYC), summing to 24 s.", "r²SCAN relaxation, 2 runs (4 atoms): 13 s (256 k-points, 3 steps) and 19 s (196 k-points, 6 steps) on 4 vCPUs (AMD EPYC).", "r²SCANh relaxation (4 atoms, 64 k-points, 4 steps): 35 s on 16 vCPUs (AMD EPYC).", "r²SCAN single point with band energies, 3 runs (4 atoms, 196 k-points): from 5 s (bands at 11 k-points) to 15 s (bands at 98 k-points) on 4 vCPUs (AMD EPYC), summing to 26 s.", "r²SCANh single point (4 atoms, 108 k-points): 7 s on 16 vCPUs (AMD EPYC).", "r²SCANh single point with band energies (4 atoms, 108 k-points, bands at 2 k-points): 21 s on 16 vCPUs (AMD EPYC).", "Together these used 22 vCPU-minutes."]}}